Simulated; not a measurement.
{"subject": "Diffusion of one Rh adatom at a B step (with a triangular microfacet), with Ti in every second site of its edge, of Rh(111)", "series": ["Rh adatoms at a B step (with a triangular microfacet) of Rh(111), with a solute in its edge, in which the solute changes"], "substrate": "The cell has Rh₉₄Ti₂ and one adatom, in 10.69 × 12.54 Å at 90°, and is 24.7 Å high. It was cut from the fcc crystal (a = 3.780 Å in PBEsol), with close-packed rows along x, and its lowest 48 atoms are held. The slab is the vicinal (3 3 2) face, whose straight steps have no kinks and lie only five or six rows apart. The added element's arrangement is a chosen model, and wasn't compared with others, such as mixed, clustered or misfitted ones. The clean slab was relaxed in each semilocal method, also from one random shake, which found nothing lower by over 0.02 eV. No other reconstruction was tried, whatever the real face does.", "method": {"PBEsol": "Plane-wave PAW in the DFT code, with a cutoff of 420 eV (the middle of a smooth one), 3 × 3 k-points centred on Γ, Gaussian smearing of 0.15 eV extrapolated to zero, and a dipole correction. Sites and saddles were run without spin, unless a test of each found a lower magnetic state. Each site and saddle is converged to 0.03 eV/Å on DFT's own forces, and each saddle's DFT curvature along its path is negative or nearly zero, unless a doubt says otherwise. Forces had an SCF tolerance of 1e-6 eV an atom, which is looser than the default. Each energy had the default, and the program's search for lower electronic states. In a magnetic slab that search keeps the order of the slab's moments.", "r²SCAN+rVV10": "Converged in the same way at its own lattice constant (+0.2%), with a cutoff of 450 eV. Its points began at PBEsol's, and it had no search of its own for other sites or paths.", "RPBE": "Converged in the same way at its own lattice constant (+1.9%), with a cutoff of 420 eV. Its points began at PBEsol's, and it had no search of its own for other sites or paths.", "search": "The learned potential PET-MAD-S v1.6.0, corrected to this case's 41 PBEsol points, proposed the structures. From 26 unlike places it found 7 sites and traced 6 paths between sites, and 3 exchanges with one surface atom, of which DFT followed the lowest if it came within about 0.6 eV of the hops. Every energy here is DFT's, but which sites a saddle joins, and the stability of each point in other directions, rest on that corrected potential.", "left_out": "The energies have no zero-point or thermal part, and no spin–orbit coupling. The cell is neutral, and the surface has no defects but those named."}, "known_errors": ["Against 5 measured barriers along steps, r²SCAN+rVV10's median error is 35% (0.27 eV), and against 10 measured Ehrlich–Schwoebel barriers it is 0.15 eV (120% of their mean size), with 0.68 eV the worst. PBEsol's are 39% and 136%, and RPBE's 30% and 98%. Always guessing the median measured value would err by 18% and 0.05 eV (44%), so both miss our marks. It was noticed afterwards that one measured descent probably counts from a trap at the step's brink. Counted so, r²SCAN+rVV10's median error falls to 0.10 eV (85%), which still misses. Real steps have kinks, at which descent can be easier. On flat faces, mostly of metals, r²SCAN+rVV10's barriers have a median error of 26% against 87 measurements, which misses our mark of 20%.", "Against 26 measured adsorption energies of metal atoms, nearly all on metals, r²SCAN+rVV10's median error is 26% (0.53 eV; always guessing the measured median gives 15%), and it binds too strongly in 21. That misses our mark of 10%.", "A harder search from other starts, begun on another potential, was made for 7 random cases of this sort (1 slower one had not ended, and may do worse). It changed none of 27 barriers by over 0.03 eV, and 1 more had a value in only one of the searches. Rearranged structures are only met by chance, and it met one over 0.1 eV below the usual search's lowest in none of those cases.", "In 4 random cases at steps, one more layer with a finer k-mesh and more vacuum changed barriers by a mean of 0.02 eV (4% of their mean size) and at most 0.05 eV, and adsorption energies by a mean of 0.01 eV (1% or less of their mean size) and at most 0.01 eV. It changed one case's Ehrlich–Schwoebel barriers by more, from +0.09 to -0.06 eV by a hop, and from -0.07 to -0.16 by exchange. Wider terraces weren't tried. "], "meanings": "An adsorption energy is from the clean slab and the free atom, and is negative where the atom binds. The terrace's hop runs along the step, between the first and second rows behind the edge's own. A barrier for descending counts from the lowest site at the brink, or from the terrace's if the brink has none. An Ehrlich–Schwoebel barrier is the descent's saddle less that of the terrace's hop. In an exchange the adatom takes the place of an atom of the edge, and pushes it out to the step's foot. Exchange on the terrace and along the foot isn't covered, though on some (100) faces it is the terrace's easier move.", "doubts": ["Some of these results are doubtful; see the notes after them."], "energies_eV": {"barrier for hopping on the terrace": {"PBEsol": 0.202, "r²SCAN+rVV10": 0.185, "RPBE": 0.184}, "barrier for hopping along the step's foot": {"PBEsol": 0.593, "r²SCAN+rVV10": 0.577, "RPBE": 0.555}, "barrier for descending by a hop": {"PBEsol": 0.794, "r²SCAN+rVV10": 0.727, "RPBE": 0.583}, "Ehrlich–Schwoebel barrier, by a hop": {"PBEsol": 0.073, "r²SCAN+rVV10": 0.096, "RPBE": -0.09}, "barrier for descending by exchange": {"PBEsol": 0.012, "r²SCAN+rVV10": 0.019, "RPBE": 0.072}, "Ehrlich–Schwoebel barrier, by exchange": {"PBEsol": -0.709, "r²SCAN+rVV10": -0.612, "RPBE": -0.601}, "energy at the step's foot, from the terrace": {"PBEsol": -1.108, "r²SCAN+rVV10": -1.033, "RPBE": -0.904}, "adsorption energy at the step's foot": {"PBEsol": -6.131, "r²SCAN+rVV10": -5.297, "RPBE": -4.621}, "adsorption energy in the rearranged structure": {"PBEsol": -6.252}}, "agreement_between_methods": ["The barrier for hopping along the step's foot spans 0.038 eV among these 3 methods, or 7% of their mean size.", "They disagree on the sign of the Ehrlich–Schwoebel barrier, by a hop.", "The adsorption energy at the step's foot spans 1.510 eV among these 3 methods, or 28% of their mean size.", "Of descent by a hop and descent by exchange, descent by exchange is lower in PBEsol, r²SCAN+rVV10 and RPBE."], "rates_per_second": {"about": "At 25, 100, 250 and 400 °C, for crossing one copy of that saddle from the site that its barrier counts from, by transition-state theory with no tunnelling or recrossing. Every method takes PBEsol's prefactors, which treat the adatom alone, on a held slab, as a quantum harmonic oscillator. The prefactors haven't been checked against measurements, and an error of 0.1 eV in a barrier changes a rate 49-fold at 25 °C and 5.6-fold at 400 °C.", "hopping on the terrace": {"prefactor": "2.3e12, 2.3e12, 2.2e12, 2.2e12 (from vibrations of 2.7, 3.0 and 5.9 THz at the site, and 3.6 and 5.9 THz across the saddle)", "PBEsol": "8.7e8, 4.2e9, 2.5e10, 6.9e10", "r²SCAN+rVV10": "1.7e9, 7.1e9, 3.7e10, 9.3e10", "RPBE": "1.7e9, 7.4e9, 3.8e10, 9.4e10", "fastest_over_slowest": "2, 1.8, 1.5, 1.4"}, "hopping along the step's foot": {"prefactor": "1.4e12, 1.4e12, 1.4e12, 1.4e12 (from vibrations of 2.0, 3.3 and 5.4 THz at the site, and 5.0 and 5.2 THz across the saddle)", "PBEsol": "1.3e2, 1.4e4, 2.8e6, 5.2e7", "r²SCAN+rVV10": "2.5e2, 2.3e4, 4.0e6, 6.9e7", "RPBE": "5.9e2, 4.6e4, 6.4e6, 1.0e8", "fastest_over_slowest": "4.4, 3.3, 2.3, 1.9"}, "descending by a hop": {"prefactor": "2.2e12, 2.2e12, 2.2e12, 2.2e12 (from vibrations of 2.5, 3.2 and 5.7 THz at the site, and 3.4 and 6.0 THz across the saddle)", "PBEsol": "8.4e-2, 4.2e1, 5.0e4, 2.5e6", "r²SCAN+rVV10": "1.1e0, 3.4e2, 2.2e5, 8.0e6", "RPBE": "3.1e2, 3.0e4, 5.4e6, 9.5e7", "fastest_over_slowest": "3.7e3, 7.1e2, 1.1e2, 38"}, "descending by exchange": {"prefactor": "2.3e12, 2.3e12, 2.2e12, 2.2e12 (assumed to be that for hopping on the terrace, so these rates may be tenfold off or more)", "note": "The barrier is under 3 kT from 25 °C in PBEsol, r²SCAN+rVV10 and RPBE. The motion is then no longer by separate hops, and the rate is only a scale.", "PBEsol": "1.4e12, 1.5e12, 1.7e12, 1.8e12", "r²SCAN+rVV10": "1.1e12, 1.2e12, 1.5e12, 1.6e12", "RPBE": "1.4e11, 2.4e11, 4.6e11, 6.5e11", "fastest_over_slowest": "10, 6.5, 3.8, 2.8"}}, "sites_and_saddles_in_PBEsol": {"terrace site": {"nearest_neighbours_A": "1 Rh at 2.44, 2 Rh at 2.45", "distance_beyond_the_edge's_row_A": -2.99, "height_over_the_edge's_row_A": 1.93, "most_displaced_atom_of_the_slab": "Rh, by 0.10 Å", "adatom's_Bader_charge_e": -0.03, "adatom's_Hirshfeld_moment_muB": 0.0, "change_in_the_work_function_eV": -0.26, "atoms_around_the_adatom_A": "Rh 0.00 0.00 0.00; Rh 0.00 -1.29 -2.07; Rh -1.40 1.11 -1.67; Rh 1.40 1.11 -1.67; Rh 0.00 3.29 -1.35; Rh -2.69 -1.19 -2.12; Rh 2.69 -1.19 -2.12"}, "saddle on the terrace": {"energy_over_the_terrace_site_eV": 0.202, "nearest_neighbours_A": "2 Rh at 2.38", "distance_beyond_the_edge's_row_A": -3.4, "height_over_the_edge's_row_A": 1.93, "most_displaced_atom_of_the_slab": "Rh, by 0.15 Å", "adatom's_Bader_charge_e": -0.02, "adatom's_Hirshfeld_moment_muB": 0.0, "change_in_the_work_function_eV": -0.26, "adatom's_rough_share_of_the_motion_along_the_path": 0.94, "atoms_around_the_adatom_A": "Rh 0.00 0.00 0.00; Rh -0.74 -0.87 -2.09; Rh 0.71 1.60 -1.61; Rh -1.96 1.43 -1.59; Rh 1.98 -0.82 -1.99; Rh 0.68 -3.09 -2.46; Ti -0.67 3.71 -1.36; Rh 3.36 1.47 -1.66; Rh -3.36 -0.84 -2.05; Rh 0.68 0.33 -4.04"}, "site at the brink": {"energy_over_the_terrace_site_eV": -0.52, "nearest_neighbours_A": "1 Ti at 2.19", "distance_beyond_the_edge's_row_A": -0.92, "height_over_the_edge's_row_A": 1.66, "most_displaced_atom_of_the_slab": "Ti, by 0.40 Å", "adatom's_Bader_charge_e": -0.33, "adatom's_Hirshfeld_moment_muB": 0.0, "change_in_the_work_function_eV": -0.13, "atoms_around_the_adatom_A": "Rh 0.00 0.00 0.00; Ti -0.01 1.60 -1.49; Rh 1.39 -1.08 -1.82; Rh -1.41 -1.08 -1.81; Rh 2.60 1.19 -1.45; Rh -2.63 1.19 -1.45; Rh -0.01 0.16 -3.73; Rh -0.01 -3.29 -2.23"}, "saddle of the descent by a hop": {"energy_over_the_terrace_site_eV": 0.274, "nearest_neighbours_A": "1 Ti at 2.13", "distance_beyond_the_edge's_row_A": 1.01, "height_over_the_edge's_row_A": 1.49, "most_displaced_atom_of_the_slab": "Ti, by 0.17 Å", "adatom's_Bader_charge_e": -0.32, "adatom's_Hirshfeld_moment_muB": 0.0, "change_in_the_work_function_eV": -0.08, "adatom's_rough_share_of_the_motion_along_the_path": 0.97, "atoms_around_the_adatom_A": "Rh 0.00 0.00 0.00; Ti 1.25 -0.68 -1.59; Rh -1.64 -0.73 -1.64; Rh -0.19 0.51 -3.50; Rh -0.19 -2.93 -1.99; Rh 3.84 -0.73 -1.65"}, "saddle of the descent by exchange": {"energy_over_the_terrace_site_eV": -0.508, "nearest_neighbours_A": "1 Ti at 2.19", "distance_beyond_the_edge's_row_A": -0.71, "height_over_the_edge's_row_A": 1.48, "most_displaced_atom_of_the_slab": "Ti, by 0.77 Å", "adatom's_Bader_charge_e": -0.34, "adatom's_Hirshfeld_moment_muB": 0.0, "change_in_the_work_function_eV": -0.11, "adatom's_rough_share_of_the_motion_along_the_path": 0.33, "atoms_around_the_adatom_A": "Rh 0.00 0.00 0.00; Ti 0.01 1.74 -1.33; Rh -1.38 -1.31 -1.69; Rh 1.39 -1.31 -1.68; Rh -2.56 0.95 -1.31; Rh 2.58 0.96 -1.31; Rh 0.01 -0.08 -3.60; Rh 0.01 -3.53 -2.10; Rh -1.37 2.21 -3.28; Rh 1.39 2.21 -3.28"}, "site at the step's foot": {"energy_over_the_terrace_site_eV": -1.108, "nearest_neighbours_A": "1 Ti at 2.37, 1 Rh at 2.54, 1 Rh at 2.60, 1 Rh at 2.63", "distance_beyond_the_edge's_row_A": 2.2, "height_over_the_edge's_row_A": 0.02, "most_displaced_atom_of_the_slab": "Ti, by 0.19 Å", "adatom's_Bader_charge_e": -0.28, "adatom's_Hirshfeld_moment_muB": 0.0, "change_in_the_work_function_eV": -0.01, "atoms_around_the_adatom_A": "Rh 0.00 0.00 0.00; Ti -1.25 -1.98 -0.41; Rh 0.12 -0.93 -2.36; Rh 1.45 -2.12 -0.40; Rh -1.23 1.34 -1.90; Rh 1.46 1.35 -1.92; Rh -2.57 -0.91 -2.28; Rh 2.81 -0.91 -2.26; Rh 0.12 3.63 -1.54"}, "saddle along the step's foot": {"energy_over_the_terrace_site_eV": -0.515, "nearest_neighbours_A": "2 Rh at 2.39, 2 Rh at 2.72", "distance_beyond_the_edge's_row_A": 2.26, "height_over_the_edge's_row_A": -0.04, "most_displaced_atom_of_the_slab": "Rh, by 0.15 Å", "adatom's_Bader_charge_e": -0.09, "adatom's_Hirshfeld_moment_muB": 0.0, "change_in_the_work_function_eV": -0.04, "adatom's_rough_share_of_the_motion_along_the_path": 0.95, "atoms_around_the_adatom_A": "Rh 0.00 0.00 0.00; Rh 0.00 1.37 -1.96; Rh 0.00 -2.37 -0.31; Rh 1.33 -0.98 -2.16; Rh -1.33 -0.98 -2.16; Ti 2.67 -2.20 -0.39; Ti -2.67 -2.20 -0.39; Rh 2.67 1.30 -1.88; Rh -2.68 1.30 -1.88; Rh 1.35 3.57 -1.50; Rh -1.35 3.57 -1.50"}, "rearranged structure": {"energy_over_the_terrace_site_eV": -1.229, "nearest_neighbours_A": "1 Ti at 2.60, 2 Rh at 2.63, 3 Rh at 2.64, 1 Rh at 2.67, 1 Rh at 2.72", "distance_beyond_the_edge's_row_A": 0.07, "height_over_the_edge's_row_A": 0.01, "most_displaced_atom_of_the_slab": "Ti, by 2.66 Å, with its neighbours 1 Rh at 2.38, 1 Rh at 2.42, 1 Rh at 2.46, 1 Rh at 2.60, 1 Rh at 2.67 Å", "adatom's_Bader_charge_e": -0.28, "adatom's_Hirshfeld_moment_muB": 0.0, "change_in_the_work_function_eV": -0.12, "atoms_around_the_adatom_A": "Rh 0.00 0.00 0.00; Ti 1.29 2.25 0.16; Rh -1.36 1.20 -1.90; Rh 0.00 -1.13 -2.37; Rh 2.64 -0.05 -0.02; Rh -2.64 -0.08 -0.04; Rh 1.34 1.17 -1.96; Rh 1.33 -2.28 -0.38; Rh -1.35 -2.32 -0.39; Rh -2.68 -1.12 -2.36; Rh 2.68 -1.13 -2.37; Rh -0.02 3.45 -1.47"}}, "clean_surface": {"work_function_eV": {"PBEsol": 4.8, "r²SCAN+rVV10": 4.77, "RPBE": 4.51}, "largest_Hirshfeld_moment_of_an_atom_muB": {"PBEsol": 0.0, "r²SCAN+rVV10": 0.78, "RPBE": 0.0}}, "free_atom": {"moment_muB": {"PBEsol": 3.0, "r²SCAN+rVV10": 3.0, "RPBE": 3.0}}, "notes_on_the_results": {"doubts": ["The search met a structure in which the atom has gone beneath the surface, or displaced or reacted with its atoms, and which is 0.12 eV lower in PBEsol. So any barriers are those of a metastable adatom. In PBEsol that structure is the exchange's end.", "The clean slab is magnetic in r²SCAN+rVV10 (up to 0.78 μB on an atom), but not in PBEsol and RPBE. That magnetism may be an error of the functional, which its values then carry."]}, "run_times": ["r²SCAN+rVV10 relaxation of a bulk metal in the DFT code (1 atoms): 9 s on 8 vCPUs (AMD EPYC).", "r²SCAN+rVV10 relaxation of a clean slab (96 atoms): 11,737 s on 16 vCPUs (Intel Xeon).", "PBEsol relaxation of a bulk metal in the DFT code (1 atoms): 8 s on 8 vCPUs (AMD EPYC).", "PBEsol relaxation of a clean slab, 2 runs (96 atoms): 206 to 513 s each on 16 vCPUs (AMD EPYC, Intel Xeon).", "search for sites and paths on the learned potential PET-MAD-S v1.6.0 (97 atoms): 582 s on 8 vCPUs (AMD EPYC).", "PBEsol single points that steer the search in the DFT code, 8 runs (97 atoms): 201 to 492 s each on 16 vCPUs (AMD EPYC, Intel Xeon).", "search for sites and paths on the learned potential PET-MAD-S v1.6.0, corrected to the DFT points so far, 6 runs (97 atoms): 267 to 544 s each on 8 vCPUs (AMD EPYC, Intel Xeon).", "PBEsol points that settle a minimum, and its search for lower states, in the DFT code, 5 runs (97 atoms): 477 to 3,058 s each on 16 vCPUs (AMD EPYC, Intel Xeon).", "PBEsol points that settle a saddle, and its search for lower states, in the DFT code, 5 runs (97 atoms): 1,043 to 3,472 s each on 16 vCPUs (AMD EPYC, Intel Xeon).", "PBEsol single point of a clean slab, with the search for lower states, in the DFT code (96 atoms): 500 s on 16 vCPUs (AMD EPYC).", "PBEsol states of a free atom in the DFT code (1 atoms): 15 s on 8 vCPUs (AMD EPYC).", "PBEsol single points for the adatom's vibrations in the DFT code, 6 runs (97 atoms): 262 to 906 s each on 16 vCPUs (AMD EPYC, Intel Xeon).", "r²SCAN+rVV10 single point of a clean slab, with the search for lower states, in the DFT code (96 atoms): 2,963 s on 16 vCPUs (Intel Xeon).", "r²SCAN+rVV10 states of a free atom in the DFT code (1 atoms): 35 s on 8 vCPUs (AMD EPYC).", "r²SCAN+rVV10 points that settle a minimum, and its search for lower states, in the DFT code, 3 runs (97 atoms): 1,162 to 2,540 s each on 32 vCPUs (AMD EPYC 9755, Intel Xeon).", "r²SCAN+rVV10 points that settle a saddle, and its search for lower states, in the DFT code, 5 runs (97 atoms): 804 to 3,987 s each on 32 vCPUs (AMD EPYC, Intel Xeon).", "RPBE relaxation of a bulk metal in the DFT code (1 atoms): 8 s on 8 vCPUs (AMD EPYC).", "RPBE relaxation of a clean slab, 2 runs (96 atoms): 187 to 582 s each on 16 vCPUs (AMD EPYC).", "RPBE single point of a clean slab, with the search for lower states, in the DFT code (96 atoms): 721 s on 16 vCPUs (AMD EPYC).", "RPBE states of a free atom in the DFT code (1 atoms): 13 s on 8 vCPUs (AMD EPYC).", "RPBE points that settle a minimum, and its search for lower states, in the DFT code, 3 runs (97 atoms): 497 to 552 s each on 16 vCPUs (AMD EPYC).", "RPBE points that settle a saddle, and its search for lower states, in the DFT code, 5 runs (97 atoms): 755 to 2,037 s each on 16 vCPUs (AMD EPYC, Intel Xeon, Intel Xeon Platinum 8259CL, Intel Xeon Platinum 8375C).", "r²SCAN+rVV10 points that settle a minimum, and its search for lower states, in the DFT code, 2 runs (97 atoms): 85 to 93 s each on one H100.", "RPBE points that settle a minimum, and its search for lower states, in the DFT code, 2 runs (97 atoms): 48 to 50 s each on one H100."]}